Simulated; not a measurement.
{"property": "capture of carriers at a defect's level", "host": "α-Al₂O₃", "formula": "Al2O3", "space_group": "R-3c", "defect": "C on a site of O next to N on a site of O", "symbol": "C_O–N_O", "level": "(-2/-3)", "method": "Every value is calculated by DFT, and not measured, in our plane-wave PAW DFT code. Each is under its method's name: the screened hybrid HSE06; DD-r²SCAN, which is r²SCAN with a share of 1/ε∞ = 0.322 of unscreened exact exchange; the middle-range hybrid HISS; or plain r²SCAN, whose gap is too narrow. The cell has 190 sites, on r²SCAN's lattice, with one mean-value k-point and smooth cutoffs centred on 510 eV (HSE06 and HISS) and 540 eV (DD-r²SCAN and r²SCAN). Each charge's start came from a search of many sites, shapes and spins in r²SCAN and HSE06, on an earlier build. HSE06 relaxed those starts. To find two states that a downhill path joins, one charge's structure is then given the other charge and relaxed. Each method relaxed both states at those spins, and followed each along the line through the minima, with closed shells kept unpolarised. Lower electronic states were searched for at both minima's structures, and not at the other points. The points take a looser SCF tolerance than the default, which moved a test's energy by under 0.2 meV. Where the carrier leaves its orbital on the defect, the difference of the two curves is extended as a straight line. Levels have Kumagai and Oba's correction (Phys. Rev. B 89, 195205), and count from that method's own band edges. The ions beyond the cell are added, as a second vibration that a point charge displaces, to the relaxation energies, Huang–Rhys factors, light, barriers and cross-sections. Cross-sections follow Alkauskas, Yan and Van de Walle (Phys. Rev. B 90, 075202), on each method's anharmonic curves. All take HSE06's electron–phonon coupling with the bands within 26 meV of the edge, uncorrected for the cell's charge, and a point charge's Sommerfeld factor at HSE06's harmonic mean mass. That analysis is by our own code. There is no spin–orbit coupling, dispersion term, vibrational entropy or narrowing of the gap by vibrations.", "lab_check": {"result": "This kind missed most of the marks that were set before it was compared with measurements. Only its levels passed. The figures are HSE06's, mostly for Si, Ge and GaN, and no gate oxide or silicon nitride was checked.", "levels": "Passed in HSE06 and DD-r²SCAN, and missed in the other two. 55 of 57 were found, and missed by 0.13 eV on average (10% of the gap), and by up to 0.67. DD-r²SCAN's missed by 0.13, HISS's by 0.18 and r²SCAN's by 0.28. Differences within a host missed by 0.14 eV, which is 90% of their mean size, though those over 0.2 eV had the right sign in 93% of pairs. The only three in oxides (Ga₂O₃ and ZnO) were all about 0.4 eV too shallow (34 to 71% of their depth). HSE06's gaps of GaN and AlN are 8% too narrow, and the other hybrids' 5 to 16% too wide. Oxides' gaps may be further off.", "relaxation_energies": "Missed. 20 were too large by 0.17 eV on average (53% of the measured mean), as an offset and not a factor, and the other hybrids' were larger still. In GaN about 0.07 eV of that comes from how the measured ones are defined. Changes within a host were good to 28%, and those over 0.1 eV had the right sign in 96% of pairs. Ten phonon energies were 37% too low, largely as they leave out the ions beyond the cell.", "light": "Missed. All 16 energies were too low, by 0.45 eV on average (17%; DD-r²SCAN's missed by 12% and HISS's by 11%) and by up to 1.3 in ZnO, though changes over 0.2 eV within a host all had the right sign. Ten widths in GaN were within 11% on average, but their order was unreliable.", "cross_sections": "Missed badly. 30 of 44 got a value. The 16 that release under three times their relaxation energy were off by a median factor of 10, and by up to 10⁵. The other 14 were off by a median factor of about 6,000, and by up to 10¹⁰ or more, nearly all too low, as were all 7 at attractive centres.", "barriers": "Missed. The cross-sections' own had a value for only 11, which missed by 0.02 eV on average, or as much as their size. Of the 16 classical barriers on the curves, 8 were under 0.1 eV, and the rest were 0.12 to 2.3 eV. So a high barrier or a small cross-section here doesn't show that the real capture is slow."}, "known_error": "A random sample, of 69 levels of 25 defects, was repeated in HSE06 in a cell about twice as large, at one k-point. In gaps over 2 eV the levels moved by 0.3% of the gap on average, the relaxation energies by 1.5% of their mean and the barriers by 5% of theirs. In narrower gaps those were 1.3%, 7% and 27%, the last mostly in a few cases. Cross-sections typically moved under twofold, but at worst by over 10⁵ (in Ge). By the later, fuller set of those repeats, about one in nine distances between the minima, and one in seven Huang–Rhys factors, moved by 10% or more. Searching 26 crossings in all coordinates changed their barriers by about 20% of their mean, and lowered 5 by over 0.1 eV. In a small cell, VASP's HSE06 repeated 172 sums of the two relaxation energies to 0.3% of their mean in the wider gaps, and to 0.5% in the narrower. In one more it ended in another electronic state, and was 55% higher. A barrier that rests on an extended curve is rough. Searching 61 defects again, with three times the random moves, found a lower state at 7 of their 183 stable charges (4%).", "definitions": "Q is the mass-weighted distance along the straight line from the higher charge's minimum (x = 0) to the lower's (x = 1). A charge's relaxation energy is its energy at the other's structure above its own minimum. Its phonon energy is from the cell's curvature along Q about that minimum, and its Huang–Rhys factor counts the phonons in its relaxation. A barrier on the curves is the least classical energy at which the two states meet, with the carrier at its band's edge. Tunnelling or a crossing off the line can make a real activation energy far lower, and a repulsive centre's field adds to it. Marcus's is (released − λ)²/4λ, for the mean relaxation energy λ, where the two are within twofold. A capture is inverted if it releases more than the final charge's relaxation energy. Light's energies are vertical ones, between the level and that band's edge. They're given where they lie in the gap and both charges keep the carrier on the defect, and don't show that it glows. A width is at half height, for a Gaussian. It takes one vibration along the line for all those in the cell, and so is narrower than they would give wherever soft and stiff ones both take part. A cross-section is for direct capture by many phonons alone, into one final structure, and is the coefficient over √(3kT/m), with the density-of-states mass. It leaves out capture through excited or hydrogen-like states, other vibrations, Auger capture and light, so a real one can be far larger. The carrier is taken to be in its band, though many oxides trap holes by themselves. A host's atom between the sites, with an empty site beside it, has sometimes just swung aside by about 1 Å, with its bonds whole. A small v is a vacancy.", "notes_with_values_in_HSE06_unless_they_name_another_method": ["Some of these results are doubtful; see the notes after them."], "band_gap_eV": {"HSE06": 8.11, "DD-r²SCAN": 10.15, "HISS": 9.45, "r²SCAN": 7.15}, "level_above_valence_band_eV": {"HSE06": 6.23, "DD-r²SCAN": 7.47, "HISS": 6.99, "r²SCAN": 5.55}, "distance_between_the_minima_u½Å": {"HSE06": 1.41, "DD-r²SCAN": 1.45, "HISS": 1.44, "r²SCAN": 1.4}, "longest_move_of_an_atom_Å": {"HSE06": 0.11, "DD-r²SCAN": 0.12, "HISS": 0.12, "r²SCAN": 0.11}, "part_of_each_relaxation_energy_from_ions_beyond_the_cell_eV": 0.39, "states": [{"charge": -2, "net_spin_μB": 1, "structure_in_HSE06": "One C lies on a 4-fold site of O, with 4 Al at 1.88 to 1.98 Å. One N lies on a 4-fold site of O, with 4 Al at 1.82 to 1.90 Å. Those two atoms are 2.73 Å apart.", "relaxation_energy_eV": {"HSE06": 1.33, "DD-r²SCAN": 1.4, "HISS": 1.4, "r²SCAN": 1.31}, "phonon_energy_meV": {"HSE06": 63, "DD-r²SCAN": 64, "HISS": 64, "r²SCAN": 63}, "Huang_Rhys_factor": {"HSE06": 18.0, "DD-r²SCAN": 19.0, "HISS": 19.0, "r²SCAN": 18.0}}, {"charge": -3, "net_spin_μB": 0, "structure_in_HSE06": "One C lies on a 4-fold site of O, with 4 Al at 1.82 to 1.91 Å. One N lies on a 4-fold site of O, with 4 Al at 1.81 to 1.88 Å. Those two atoms are 2.86 Å apart.", "relaxation_energy_eV": {"HSE06": 1.31, "DD-r²SCAN": 1.38, "HISS": 1.38, "r²SCAN": 1.29}, "phonon_energy_meV": {"HSE06": 62, "DD-r²SCAN": 63, "HISS": 63, "r²SCAN": 62}, "Huang_Rhys_factor": {"HSE06": 18.0, "DD-r²SCAN": 19.0, "HISS": 19.0, "r²SCAN": 18.0}}], "electron_capture": {"reaction": "C_O–N_O(-2) + e⁻ → C_O–N_O(-3)", "centre": "repulsive", "energy_released_eV": {"HSE06": 1.89, "DD-r²SCAN": 2.68, "HISS": 2.46, "r²SCAN": 1.6}, "barrier_on_the_curves_eV": {"HSE06": 0.07, "r²SCAN": 0.02}, "Marcus's_barrier_eV": {"HSE06": 0.06, "DD-r²SCAN": 0.3, "HISS": 0.2, "r²SCAN": 0.02}, "emitted_light_eV": {"HSE06": 0.58, "DD-r²SCAN": 1.3, "HISS": 1.08, "r²SCAN": 0.31}, "its_width_at_0_K_eV": {"DD-r²SCAN": 0.76, "HISS": 0.76}, "absorbed_light_that_frees_the_carrier_eV": {"HSE06": 3.22, "DD-r²SCAN": 4.08, "HISS": 3.86, "r²SCAN": 2.91}, "direct_multiphonon_cross_section_at_300_K_cm²": {"HSE06": 5.3e-21, "DD-r²SCAN": 6.9e-23, "HISS": 3.7e-22, "r²SCAN": 1.2e-20}, "its_range_among_the_hybrids_in_decades": 1.9, "in_HSE06": {"coupling_eV_per_u½Å": 0.0062, "coupling_taken_at": "C_O–N_O(-3)", "Sommerfeld_factor_at_300_K": 0.00023, "coefficient_at_300_K_cm³_per_s": 9.9e-14, "cross_section_cm²": {"150 K": 3.7e-22, "450 K": 1.9e-20}, "its_activation_energy_near_300_K_eV": 0.09}}, "hole_capture": {"reaction": "C_O–N_O(-3) + h⁺ → C_O–N_O(-2)", "centre": "attractive", "energy_released_eV": {"HSE06": 6.23, "DD-r²SCAN": 7.47, "HISS": 6.99, "r²SCAN": 5.55}, "barrier_rests_on_an_extended_curve_in": "r²SCAN", "barrier_on_the_curves_eV": {"HSE06": "over 2.5", "DD-r²SCAN": "over 2.5", "HISS": "over 2.5", "r²SCAN": "over 2.5"}, "Marcus's_barrier_eV": {"HSE06": "over 2.5", "DD-r²SCAN": "over 2.5", "HISS": "over 2.5", "r²SCAN": "over 2.5"}, "emitted_light_eV": {"HSE06": 4.9, "DD-r²SCAN": 6.07, "HISS": 5.58, "r²SCAN": 4.24}, "its_width_at_0_K_eV": {"HSE06": 0.75, "DD-r²SCAN": 0.77, "HISS": 0.77, "r²SCAN": 0.74}, "absorbed_light_that_frees_the_carrier_eV": {"HSE06": 7.54, "DD-r²SCAN": 8.85, "HISS": 8.37, "r²SCAN": 6.84}, "doubts_on_the_cross_section": "In HSE06 the capture releases over three times its relaxation energy, where one vibration gives far too little, and other routes usually take over. An attractive centre often captures much faster through its hydrogen-like states.", "direct_multiphonon_cross_section_at_300_K_cm²": {"HSE06": "under 1e-24", "DD-r²SCAN": "under 1e-24", "HISS": "under 1e-24", "r²SCAN": "under 1e-24"}, "in_HSE06": {"coupling_eV_per_u½Å": 0.0052, "coupling_taken_at": "C_O–N_O(-2)", "Sommerfeld_factor_at_300_K": 46.0}}, "agreement_between_methods": {"the_level_lies": {"in the gap's upper half": "HSE06, DD-r²SCAN, HISS and r²SCAN"}, "the_lower_barrier_on_the_curves_is": {"the electron's": "HSE06, DD-r²SCAN, HISS and r²SCAN"}, "the_electron's_capture_is": {"inverted": "HSE06, DD-r²SCAN, HISS and r²SCAN"}, "the_hole's_capture_is": {"inverted": "HSE06, DD-r²SCAN, HISS and r²SCAN"}, "range_of_λ_among_the_hybrids_as_percent_of_its_mean": 5}, "atoms_in_HSE06": {"orbital_that_takes_the_carrier": "By Löwdin's projections at x = 0.5 and one k-point, which can make like atoms differ, it has 65% on C1 (mostly p) and 7% on N1 (mostly p), and 0% on the half of the atoms that is furthest from the defect.", "bonds_and_near_distances_that_change_most_Å_from_-2_to_-3": ["Al2–O1 2.028 → 2.161", "Al3–O6 1.966 → 2.058", "Al4–O4 1.991 → 2.082", "Al3–O3 2.019 → 2.104", "Al7–C1 1.954 → 1.873", "Al2–O5 1.910 → 1.988"], "columns": "atom | place at x = 0, in Å from the defect's middle | move to x = 1, in Å | moments at x = 0 and 1, in μB | Bader charges likewise", "nearest_atoms": ["C1 | 0.45 -0.71 1.08 | 0.05 0.01 0.03 | 0.56 0.00 | -2.37 -3.00", "N1 | -0.45 0.71 -1.08 | -0.03 0.05 -0.07 | 0.07 0.00 | -2.39 -2.44", "Al1 | -1.16 -0.77 -1.87 | 0.00 0.01 0.01 | 0.01 0.00 | 2.56 2.56", "Al2 | 1.22 0.52 -0.28 | -0.10 -0.05 0.01 | 0.05 0.00 | 2.54 2.53", "Al3 | -1.23 -0.81 1.91 | 0.06 0.02 -0.08 | 0.05 0.00 | 2.54 2.52", "Al4 | 1.17 -2.20 0.20 | 0.01 0.03 0.09 | 0.05 0.00 | 2.54 2.52", "Al5 | -1.12 1.89 0.23 | 0.00 0.00 -0.02 | 0.01 0.00 | 2.57 2.57", "Al6 | -1.17 1.90 -2.37 | -0.02 0.01 -0.03 | 0.01 0.00 | 2.57 2.57", "Al7 | 1.10 0.63 2.35 | 0.02 -0.06 -0.01 | 0.05 0.00 | 2.56 2.54", "O1 | 2.73 0.63 1.06 | 0.04 0.01 0.04 | 0.00 0.00 | -1.73 -1.73", "O2 | 2.11 -0.78 3.24 | 0.07 0.00 0.07 | 0.04 0.00 | -1.73 -1.75", "O3 | -0.51 -2.09 3.30 | -0.01 -0.02 0.03 | 0.01 0.00 | -1.73 -1.74", "O4 | -0.27 -2.25 -1.17 | -0.01 0.00 -0.01 | 0.01 0.00 | -1.74 -1.74", "O5 | 2.15 1.97 -1.10 | -0.01 -0.01 0.00 | 0.00 0.00 | -1.73 -1.73", "O6 | -2.67 -0.80 3.25 | 0.00 0.00 -0.01 | 0.00 0.00 | -1.73 -1.73"]}, "curves_in_HSE06": {"columns": "x | Q in u½Å | the cell's energy in eV above its own minimum, of C_O–N_O(-2) | of C_O–N_O(-3). Brackets mark a point that the curve leaves out, as one charge's electrons are changing their state there or before it, and a dash one that wasn't obtained.", "points": ["-1.64 | -2.31 | 2.603 | (6.058)", "-1.21 | -1.70 | 1.403 | 4.382", "-0.79 | -1.12 | 0.602 | 2.924", "-0.39 | -0.54 | 0.142 | 1.753", "0.00 | 0.00 | 0.000 | 0.916", "0.25 | 0.35 | 0.059 | 0.516", "0.50 | 0.71 | 0.234 | 0.229", "0.75 | 1.06 | 0.526 | 0.057", "1.00 | 1.41 | 0.933 | 0.000", "1.39 | 1.96 | 1.794 | 0.141", "1.81 | 2.55 | 3.009 | 0.601", "2.23 | 3.14 | 4.552 | 1.401", "2.67 | 3.77 | 6.470 | 2.602"]}, "host_crystal": {"primitive_cell_Å": ["-4.7596 0.0000 0.0000", "2.3798 -4.1219 0.0000", "-2.3798 1.3740 4.3321"], "supercell_matrix": [[-2, -3, -1], [0, 2, -1], [3, 0, -1]], "nearest_image_Å": 12.7, "means_over_directions_in_r²SCAN": {"optical_permittivity": 3.1, "static_permittivity": 10.1, "mean_longitudinal_optical_phonon_meV": 108}, "masses_of_one_band_and_valley_in_HSE06": {"electron": {"density_of_states": 0.38, "harmonic_mean": 0.38}, "hole": {"density_of_states": 2.1, "harmonic_mean": 0.9}}}, "notes_on_the_results": {"notes_with_values_in_HSE06_unless_they_name_another_method": ["This C_O–N_O(-3) lies 0.98 eV above the lowest that was found at that charge, and so is metastable. The level between the two charges' lowest states is at 5.25 eV from the valence band's edge.", "In the search for starts this pair at -2 and -3 lay above its separated parts at every Fermi level, so there it isn't bound, and would last only while they can't move."]}, "run_times": ["HSE06 relaxation and search for lower electronic states in our DFT code, 4 runs (190 atoms): 20 to 31 s each on one H100.", "HSE06 in our DFT code: both charges' relaxations, the points of both curves, and the searches for lower electronic states (190 atoms): 172 s on one H100.", "HSE06 relaxation of the perfect supercell, and band edges in the primitive cell, in our DFT code (190 atoms): 22 s on one H200.", "HSE06 electron–phonon couplings with the band edges in our DFT code (190 atoms): 114 s on one H100.", "DD-r²SCAN in our DFT code: both charges' relaxations, the points of both curves, and the searches for lower electronic states (190 atoms): 202 s on one H100.", "DD-r²SCAN relaxation of the perfect supercell, and band edges in the primitive cell, in our DFT code (190 atoms): 14 s on one H200.", "HISS in our DFT code: both charges' relaxations, the points of both curves, and the searches for lower electronic states (190 atoms): 220 s on one H100.", "HISS relaxation of the perfect supercell, and band edges in the primitive cell, in our DFT code (190 atoms): 28 s on one H200.", "r²SCAN in our DFT code: both charges' relaxations, the points of both curves, and the searches for lower electronic states (190 atoms): 531 s on 32 vCPUs (Intel Xeon 6975P-C).", "r²SCAN relaxation of the perfect supercell, and band edges in the primitive cell, in our DFT code (190 atoms): 12 s on 32 vCPUs (AMD EPYC)."]}